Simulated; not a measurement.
{"formula": "TlHCO2", "space_group": "Pnna", "property": "point defect", "of": {"defect": "S on O's site"}, "method": {"name": "DD-RSH-CAM supercell at one k-point, with the atoms held where r²SCAN left them after a search in PBEsol, and corrected for its size", "program": "VASP 6.6.1, with our DFT code for the band gap and the permittivities, and pydefect 0.10.1 for the correction"}, "notes": ["An electron that might trap itself beside it wasn't sought. Only the nearest neighbours are listed, so longer bonds may be left out.", "In our tests on nine oxides of Zn, Cd or main-group metals, DD-RSH-CAM's gap was always wider than the measured one, by 0.7 eV on average. So this gap may be too wide, and levels may lie nearer one edge or both than is given.", "The remaining notes are on the crystal's structure and ground state.", "The gap in r²SCAN is typically 20 to 30% too narrow, by our tests.", "With spin–orbit coupling a gap in r²SCAN is usually too narrow, so it needn't be nearer the real one than the gap without."], "caution": "Some of these results are doubtful; see the notes after them.", "values": {"host_band_gap_eV": 5.82, "stable_charges": null, "transition_levels": [{"charges": "+1/0", "above_valence_band_eV": 1.52, "below_conduction_band_eV": 4.3}, {"charges": "0/-1", "above_valence_band_eV": null, "below_conduction_band_eV": null}, {"charges": "-1/-2", "above_valence_band_eV": null, "below_conduction_band_eV": null}]}, "structure": {"cell": {"a": 6.759, "b": 7.926, "c": 5.814}, "sites": [["Tl", "4c", 0.25, 0, 0.2364], ["H", "4d", 0.6659, 0.25, 0.25], ["C", "4d", 0.8296, 0.25, 0.25], ["O", "8e", 0.0842, 0.6702, 0.592]], "relaxed_in": "r²SCAN", "starting_structure": "a calculated one from the Materials Project"}, "ground_state": {"method": "r²SCAN", "program": "our DFT code", "energy_above_hull_meV_per_atom": 106, "magnetic_order": "none"}, "notes_on_the_results": {"notes": ["Charges from +2 to −2 were calculated, in a supercell of 80 atoms whose images lie 11.6 Å apart. There, at one mean-value k-point, away from Γ, VASP relaxed 18 defect structures with PBEsol, and then, with r²SCAN, the best at each charge that the defect held. A relaxation stops, often at its first step in the second functional, once it is predicted to gain under 4 meV more in the first or 8 meV in the second, and that gain is counted. One that runs out of steps may have up to 50 meV left. The size correction (after Kumagai and Oba) uses a static permittivity of 7 to 23 by axis. Of two sites it is on the one that is lowest at a charge of 0, by 0.03 eV in PBEsol. Its other charges were started only there, and on another site its levels may differ.", "VASP then ran DD-RSH-CAM on five of the defect's structures and on the perfect cell, with the atoms held. Those are the states that were stable in r²SCAN or might become so, and the hybrid hasn't tested any other charge. The valence-band top is the perfect cell's highest level, moved by r²SCAN's step from its k-point to the true top, and the gap of 5.8 eV is DD-RSH-CAM's by our DFT code. These values leave out spin–orbit coupling, which narrows the ground state's gap by 0.26 eV. DD-RSH-CAM's share of exact exchange falls from 100% at short range to 30% at long range, which is the inverse of the crystal's electronic permittivity, and is half way between at 0.4 Å.", "The study in r²SCAN has these doubts. At a charge of −1, but for the move of the conduction-band bottom to HSE06's, electrons are bound hardly more deeply than in the perfect crystal, if at all, and may lie on the host. So that charge isn't counted. By this method a hole also traps itself in the perfect crystal, by 0.57 eV, so no more than the rest of its depth binds it to the defect. Whether a charge more negative than 0 is stable isn't known, since that turns on an energy that this method can't give. The hybrid ran only on its structures, so a level beside a charge of −1 isn't settled here either.", "As the Fermi level rises through the gap, the defect's charge seems to go from +1 to 0, then −1, then −2. (+1/0) lies 1.52 eV above the valence-band top and 4.30 eV below the conduction-band bottom. (0/−1) isn't settled, and came out 4.86 eV above the valence-band top and 0.96 eV below the conduction-band bottom. (−1/−2) isn't settled, and came out 5.33 eV above the valence-band top and 0.49 eV below the conduction-band bottom.", "Counting from the valence-band top, the study from r²SCAN's energies, in HSE06's gap of 4.4 eV, has (+1/0) at 0.92 eV; (0/−1) at 3.68 eV; (−1/−2) at 4.07 eV. That puts (+1/0) 3.49 eV, (0/−1) 0.73 eV and (−1/−2) 0.34 eV below HSE06's conduction-band bottom. That study's energy at a charge of +1 isn't plain r²SCAN's, whose self-interaction tends to spread a carrier. The trapped hole's energy is taken from its orbital, as calculated in the same structure without that carrier. Not all of that study's levels are settled.", "At a charge of 0, it has 1 C at 1.69 Å, where O had 1 C at 1.26 Å, and lies 0.3 Å off the site. At a charge of −1, with one unpaired electron and 89% of the atoms' spin on one C and one O, it has 1 C at 1.74 Å, where O had 1 C at 1.26 Å, and lies 0.6 Å off the site. At a charge of +1, with one unpaired electron and 64% of the atoms' spin on one Tl and one S, it has 1 C at 1.72 Å, where O had 1 C at 1.26 Å, and lies 0.9 Å off the site. At a charge of −2, it has 1 C at 1.85 Å, where O had 1 C at 1.26 Å, and lies 0.7 Å off the site, and 3 H atoms have moved 0.6 to 0.7 Å off their sites.", "At a charge of +1, DD-RSH-CAM leaves a force of 1.4 eV/Å, net of any in the perfect cell, on an atom, so that state might gain up to some tenths of an eV by relaxing. With self-interaction taken out, the study in r²SCAN traps a hole 0.92 eV from the valence-band top, at a charge of +1. Methods can differ by half an eV or more on such a carrier, even on one structure.", "The remaining notes are on the crystal's structure and ground state.", "The crystal's relaxation began in space group Pna2_1 with 20 atoms in the primitive cell, and ended within 0.03 Å of the higher symmetry of space group Pnna."], "on_the_method": {"known_error": "This sort of defect wasn't checked systematically, but donors' levels deeper than 0.1 eV were 0.4 eV from measured ones on average, and anion vacancies' 0.2 eV."}}, "run_times": {"this_property": ["Our DFT code, r²SCAN DFPT permittivity and Born charges with their ground state (20 atoms, 36 k-points, further k-points of its own for the field's response): 21 s on 16 vCPUs (AMD EPYC).", "Our DFT code, RPA@r²SCAN dielectric matrix at one q-point with its ground state (20 atoms, 2 k-points, 1,299 empty bands, 150 eV screening cutoff): 38 s on 16 vCPUs (Intel Xeon).", "Our DFT code, DD-RSH-CAM single point (20 atoms, 24 k-points): 68 s on 16 vCPUs (Intel Xeon).", "Our DFT code, r²SCAN single point, 2 runs (20 atoms): 9 s (36 k-points) and 17 s (120 k-points) on 4 vCPUs (AMD EPYC).", "Our DFT code, HSE06 single point (20 atoms, 24 k-points): 33 s on 16 vCPUs (AMD EPYC).", "Our DFT code, r²SCAN single point with band energies (20 atoms, 64 k-points, bands at 4 k-points): 13 s on 4 vCPUs (AMD EPYC).", "Our DFT code, r²SCAN DFPT Γ-point phonons, permittivity and Born charges with their ground state (20 atoms, 36 k-points, further k-points of its own for the field's response): 43 s on 16 vCPUs (AMD EPYC).", "pydefect, finite-size charge corrections, 26 runs: 2 to 4 s each on 4 vCPUs (AMD EPYC), summing to 73 s.", "Its runs, timed or not, include those on the perfect crystal, and the semilocal search for the defect's structures."]}}